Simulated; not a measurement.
{"formula": "ZrNF", "space_group": "P2_1/c", "property": "lattice thermal conductivity", "of": {"temperature_K": 600}, "method": {"name": "the phonons' Boltzmann equation with three-phonon, four-phonon and isotope scattering, and wave-like tunnelling between branches, on forces from r²SCAN", "program": "The DFT code, phono3py 4.13 and FourPhonon 1.3, with our own scripts for the force constants", "known_error": "In our test of r²SCAN near 300 K on 7 crystals with such strongly damped phonons, it was typically a factor of 1.4 from the measured value, and mostly too low."}, "notes": ["The crystal is taken as perfectly ordered, and any mixing of its elements on one kind of site, as in a solid solution, would usually lower the conductivity, and greatly if their masses differ widely.", "The conductivity is a mean over directions, for the perfect lattice as it is at 0 K, whether or not that survives to this temperature.", "The force constants were fitted to the forces in 118 randomly displaced supercells, with Born charges found by perturbation theory with r²SCAN.", "The strongest bonds set the cubic forces' share, which says little of a loosely held atom.", "The carriers' medians are weighted by the heat that each mode carries, and that of the free path needn't be the product of the other two. These medians follow whichever modes still carry the heat, so more scattering can raise them.", "The carriers' speed along a direction is only its part that way, and the figures that name no direction are of the mean.", "Branches are counted from the lowest at each wavevector.", "The phonons' mesh has 729 wavevectors, and a listed mode's share of the heat is that of all its equivalent wavevectors together. The modes nearest Γ also stand for the longer waves that the mesh misses, so their shares, and those of the lowest frequencies, depend on the mesh.", "Tunnelling between branches is in the conductivity, and is left out of the shares of the heat and of the medians.", "Wavevectors q are in the reciprocal axes of the conventional cell.", "The remaining notes are on the crystal's structure and ground state.", "The gap in r²SCAN is typically 20 to 30% too narrow, by our tests."], "caution": "Some of these results are doubtful; see the notes after them.", "values": {"conductivity_W_per_m_K": 4.0, "conductivity_by_axis_W_per_m_K": {"a": 2.4, "b": 4.3, "c": 5.3}, "isotopically_pure_conductivity_W_per_m_K": 4.0, "conductivity_in_100_nm_grains_W_per_m_K": 3.7, "conductivity_by_axis_within_one_100_nm_grain_W_per_m_K": {"a": 2.0, "b": 4.0, "c": 4.9}, "frequency_below_which_heat_is_carried_in_100_nm_grains_cm-1": {"50%": 141, "90%": 588}, "percent_of_heat_by_the_lowest_three_branches_in_100_nm_grains": 46, "lattice_thermal_diffusivity_mm2_per_s": 1.3, "isochoric_heat_capacity_MJ_per_m3_K": 3.04, "heat_carriers": {"median_free_path_nm": 2.7, "median_speed_km_per_s": 3.7, "median_lifetime_ps": 1.0, "percent_of_heat_capacity_that_carries_half_the_heat": 4.5}, "heat_carriers_along_the_best_direction": {"median_speed_km_per_s": 3.2, "median_lifetime_ps": 0.84, "percent_of_heat_capacity_that_carries_half_the_heat": 3.3}, "heat_carriers_along_the_worst_direction": {"median_speed_km_per_s": 2.7, "median_lifetime_ps": 2.7, "percent_of_heat_capacity_that_carries_half_the_heat": 0.38}, "frequency_below_which_heat_is_carried_cm-1": {"50%": 117, "90%": 578}, "percent_of_heat_by_frequency_cm-1": {"0 to 100": 43, "100 to 200": 19, "200 to 300": 8, "300 to 400": 2, "400 to 500": 10, "500 to 600": 11, "600 to 700": 4, "over 700": 3}, "percent_of_heat_by_branch": {"1": 17, "2": 23, "3": 11, "4": 3, "5": 1, "6": 1, "7 to 36": 43}, "modes_that_carry_the_most_heat": [{"branch": 2, "at": "q = (0, 1/9, 1/9)", "equivalent_wavevectors": 4, "frequency_cm-1": 47, "speed_km_per_s": 4.6, "lifetime_ps": 12, "percent_of_heat": 1.9}, {"branch": 3, "at": "q = (1/9, 0, 0)", "equivalent_wavevectors": 2, "frequency_cm-1": 51, "speed_km_per_s": 7.2, "lifetime_ps": 8.3, "percent_of_heat": 1.8}, {"branch": 2, "at": "q = (1/9, 1/9, 0)", "equivalent_wavevectors": 4, "frequency_cm-1": 44, "speed_km_per_s": 4.3, "lifetime_ps": 12, "percent_of_heat": 1.6}, {"branch": 1, "at": "q = (0, 0, 1/9)", "equivalent_wavevectors": 2, "frequency_cm-1": 19, "speed_km_per_s": 4.9, "lifetime_ps": 15, "percent_of_heat": 1.5}, {"branch": 2, "at": "q = (1/9, 1/9, −1/9)", "equivalent_wavevectors": 4, "frequency_cm-1": 50, "speed_km_per_s": 4.3, "lifetime_ps": 10, "percent_of_heat": 1.3}, {"branch": 2, "at": "q = (1/9, 0, −1/9)", "equivalent_wavevectors": 2, "frequency_cm-1": 36, "speed_km_per_s": 5.8, "lifetime_ps": 9.8, "percent_of_heat": 1.3}, {"branch": 3, "at": "q = (0, 0, 1/9)", "equivalent_wavevectors": 2, "frequency_cm-1": 54, "speed_km_per_s": 7.3, "lifetime_ps": 5.9, "percent_of_heat": 1.3}, {"branch": 1, "at": "q = (1/9, 1/9, −1/9)", "equivalent_wavevectors": 4, "frequency_cm-1": 39, "speed_km_per_s": 4.2, "lifetime_ps": 7.5, "percent_of_heat": 0.9}], "heat_capacity_weighted_anharmonic_linewidth_percent_of_frequency": 4.9, "cubic_forces_at_classical_thermal_displacements_percent_of_harmonic": 17, "four_phonon_percent_of_heat_carrying_phonons_scattering": 12, "tunnelling_percent_of_conductivity": 18}, "structure": {"cell": {"a": 5.376, "b": 5.323, "c": 5.395, "beta": 99.98}, "sites": [["Zr", "4e", 0.1796, 0.0214, 0.2848], ["N", "4e", 0.0374, 0.7473, 0.5092], ["F", "4e", 0.4508, 0.1708, 0.6591]], "relaxed_in": "r²SCAN", "starting_structure": "a calculated one from the Materials Project"}, "ground_state": {"method": "r²SCAN", "program": "dft", "energy_above_hull_meV_per_atom": 0, "magnetic_order": "none"}, "notes_on_the_results": {"notes": ["The conductivity would be 12% higher without four-phonon scattering, and unchanged in the relaxation-time approximation.", "Our own correction for the longest sound waves, which phono3py's mesh samples poorly, gives 7% of the conductivity.", "The grains' walls are taken to scatter every phonon. The conductivity in grains includes 0.72 W/(m K) of tunnelling, which was calculated again with the walls' scattering added to the modes' widths. The values by axis within one grain include tunnelling.", "Tunnelling isn't calculated again for the mean values without four-phonon scattering and with one isotope of each element, but is held at 0.72 W/(m K).", "By the fitted force constants, the lowest optical mode at Γ is 98 cm⁻¹, with 99% of its kinetic energy on F; and the lowest mode of the waves that double the cell, at q = (1/2, 0, 0), is 52 cm⁻¹, moving the atoms mostly along c, with 86% of its kinetic energy on Zr and 14% on N. A mode can be low because its atoms are heavy, so these shares needn't show which atom is held most loosely.", "At 600 K its phonons are strongly damped. Heat then also shifts their frequencies, which is left out, and can change the value by a third or more.", "A separate calculation of its harmonic spectrum, by frozen waves, found no imaginary mode at its own wavevectors."]}, "run_times": {"this_property": ["Drawing of randomly displaced supercells: 2 s on 4 vCPUs (AMD EPYC).", "r²SCAN single point, 90 runs: from 10 s (36 atoms, 6 k-points) to 25 s (48 atoms, 2×2×2 k-mesh) on 4 vCPUs (AMD EPYC), summing to 25 min.", "r²SCAN single point, 32 runs: from 7 s (48 atoms, 12 k-points) to 14 s (60 atoms, 9 k-points) on 16 vCPUs (AMD EPYC), summing to 5.3 min.", "r²SCAN DFPT permittivity and Born charges with their ground state (12 atoms, 72 k-points, further k-points of its own for the field's response): 8 s on 16 vCPUs (AMD EPYC).", "phono3py and FourPhonon, phonon Boltzmann transport with three-phonon scattering and randomly sampled four-phonon processes, after a fit of force constants to given forces (12 atoms, 729 three-phonon q-points): 5.6 min on 16 vCPUs (AMD EPYC).", "Together these used 4.6 vCPU-hours."]}}